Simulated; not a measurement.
{"formula": "Ta4AlC3", "space_group": "P6_3/mmc", "property": "stiffness", "units": {"bulk modulus": "GPa", "isotropic shear modulus": "GPa", "isotropic Young's modulus": "GPa", "elastic constant C₁₁": "GPa", "elastic constant C₁₂": "GPa", "elastic constant C₁₃": "GPa", "elastic constant C₃₃": "GPa", "elastic constant C₄₄": "GPa", "elastic constant C₆₆": "GPa"}, "notes": ["The starting structure is a measured one from the Crystallography Open Database, with 16 atoms in the primitive cell.", "Two forms have this group. This is α, of the Ti₄AlN₃ type, and β is calculated apart.", "A method without structure_from relaxed the crystal itself. Its time sums all of its runs on this crystal, with any search of magnetic orders. A method with structure_from starts from that ground state, whose runs its time leaves out, and so does one with relaxed_again_from, which then relaxes the crystal by its own method. Runs on elements and free atoms, which many crystals share, are mostly left out too. Machines differ, so like runs' times can differ severalfold. K-points are counted before symmetry."], "notes_on_several_methods": [{"methods": ["B3LYP", "PBE0", "r²SCAN0", "r²SCANh"], "note": "With unscreened exchange a metal's shear constants may be further off."}], "caution": "Some of these results are doubtful; see the notes after them.", "calculated": {"learned potentials": [{"method": "PET-OMAD, Reuss's bound at 300 K, on a structure that the potential relaxed and DFT didn't", "program": "the learned potential PET-OMAD", "relaxed_again_from": "r²SCAN", "calculation": "quasi-harmonic phonons in a learned potential", "values": {"bulk modulus": 219}, "details": {"bulk modulus": "and 225.7 at 0 K without vibrations"}, "vCPU_hours": 0.28, "longest_run": "The learned potential PET-OMAD, relaxation, and quasi-harmonic phonons in supercells (16-atom unit cell): 4.0 min on 4 vCPUs (Intel Xeon)"}, {"method": "PET-OMat, Reuss's bound at 300 K, on a structure that the potential relaxed and DFT didn't", "program": "the learned potential PET-OMat", "relaxed_again_from": "r²SCAN", "calculation": "quasi-harmonic phonons in a learned potential", "values": {"bulk modulus": 225}, "details": {"bulk modulus": "and 231.6 at 0 K without vibrations"}, "vCPU_hours": 0.3, "longest_run": "The learned potential PET-OMat, relaxation, and quasi-harmonic phonons in supercells (16-atom unit cell): 4.4 min on 4 vCPUs (Intel Xeon)"}], "the local density approximation": [{"method": "LDA", "program": "our DFT code", "structure_from": "LDA", "calculation": "small strains", "values": {"bulk modulus": 259, "isotropic shear modulus": 165, "isotropic Young's modulus": 409, "isotropic Poisson's ratio": 0.237, "elastic constant C₁₁": 483, "elastic constant C₁₂": 165, "elastic constant C₁₃": 161, "elastic constant C₃₃": 403, "elastic constant C₄₄": 191, "elastic constant C₆₆": 159}, "vCPU_hours": 0.99, "longest_run": "Our DFT code, LDA relaxation in a fixed cell for the elastic constants (16 atoms, 1,452 k-points, 6 steps): 79 s on 16 vCPUs (AMD EPYC)"}], "GGAs": [{"method": "AM05", "program": "VASP 6.6.1", "structure_from": "AM05", "calculation": "small strains", "values": {"bulk modulus": 252, "isotropic shear modulus": 161, "isotropic Young's modulus": 399, "isotropic Poisson's ratio": 0.236, "elastic constant C₁₁": 471, "elastic constant C₁₂": 161, "elastic constant C₁₃": 154, "elastic constant C₃₃": 392, "elastic constant C₄₄": 186, "elastic constant C₆₆": 155}}, {"method": "BLYP", "program": "our DFT code", "structure_from": "BLYP", "calculation": "small strains", "values": {"bulk modulus": 216, "isotropic shear modulus": 136, "isotropic Young's modulus": 338, "isotropic Poisson's ratio": 0.239, "elastic constant C₁₁": 403, "elastic constant C₁₂": 136, "elastic constant C₁₃": 132, "elastic constant C₃₃": 342, "elastic constant C₄₄": 151, "elastic constant C₆₆": 134}, "vCPU_hours": 1.5, "longest_run": "Our DFT code, BLYP relaxation in a fixed cell for the elastic constants (16 atoms, 1,323 k-points, 7 steps): 2.8 min on 16 vCPUs (Intel Xeon)"}, {"method": "PBE", "program": "our DFT code", "structure_from": "PBE", "calculation": "small strains", "values": {"bulk modulus": 235, "isotropic shear modulus": 151, "isotropic Young's modulus": 373, "isotropic Poisson's ratio": 0.236, "elastic constant C₁₁": 439, "elastic constant C₁₂": 151, "elastic constant C₁₃": 144, "elastic constant C₃₃": 372, "elastic constant C₄₄": 172, "elastic constant C₆₆": 144}, "vCPU_hours": 1.2, "longest_run": "Our DFT code, PBE relaxation in a fixed cell for the elastic constants (16 atoms, 1,452 k-points, 6 steps): 1.7 min on 16 vCPUs (AMD EPYC)"}, {"method": "PBEsol", "program": "our DFT code", "structure_from": "PBEsol", "calculation": "small strains", "values": {"bulk modulus": 249, "isotropic shear modulus": 160, "isotropic Young's modulus": 395, "isotropic Poisson's ratio": 0.236, "elastic constant C₁₁": 465, "elastic constant C₁₂": 159, "elastic constant C₁₃": 153, "elastic constant C₃₃": 390, "elastic constant C₄₄": 184, "elastic constant C₆₆": 153}, "vCPU_hours": 0.95, "longest_run": "Our DFT code, PBEsol relaxation in a fixed cell for the elastic constants (16 atoms, 1,452 k-points, 5 steps): 73 s on 16 vCPUs (AMD EPYC)"}, {"method": "PBEsol, Reuss's bound at 300 K, on the crystal relaxed again in that", "program": "Our DFT code; the learned potential PET-OMAD; the learned potential PET-MAD; the learned potential PET-OMat", "relaxed_again_from": "r²SCAN", "calculation": "quasi-harmonic phonons", "notes": ["Learned potentials only chose its wavevectors and screened its stability."], "values": {"bulk modulus": 240}, "details": {"bulk modulus": "and 247.1 at 0 K without vibrations"}, "vCPU_hours": 13, "longest_run": "Our DFT code, PBEsol single point (64 atoms, 121 k-points): 5.0 min on 16 vCPUs (Intel Xeon)"}, {"method": "revPBE", "program": "our DFT code", "structure_from": "revPBE", "calculation": "small strains", "values": {"bulk modulus": 229, "isotropic shear modulus": 148, "isotropic Young's modulus": 365, "isotropic Poisson's ratio": 0.234, "elastic constant C₁₁": 430, "elastic constant C₁₂": 146, "elastic constant C₁₃": 138, "elastic constant C₃₃": 366, "elastic constant C₄₄": 168, "elastic constant C₆₆": 142}, "vCPU_hours": 1.1, "longest_run": "Our DFT code, revPBE relaxation in a fixed cell for the elastic constants (16 atoms, 1,323 k-points, 6 steps): 1.8 min on 16 vCPUs (Intel Xeon)"}, {"method": "RPBE", "program": "our DFT code", "structure_from": "RPBE", "calculation": "small strains", "values": {"bulk modulus": 227, "isotropic shear modulus": 147, "isotropic Young's modulus": 362, "isotropic Poisson's ratio": 0.234, "elastic constant C₁₁": 426, "elastic constant C₁₂": 145, "elastic constant C₁₃": 137, "elastic constant C₃₃": 363, "elastic constant C₄₄": 166, "elastic constant C₆₆": 141}, "vCPU_hours": 1.4, "longest_run": "Our DFT code, RPBE relaxation in a fixed cell for the elastic constants (16 atoms, 1,323 k-points, 6 steps): 2.0 min on 16 vCPUs (Intel Xeon)"}], "GGAs with dispersion forces": [{"method": "BEEF-vdW", "program": "VASP 6.6.1", "structure_from": "BEEF-vdW", "calculation": "small strains", "values": {"bulk modulus": 237, "isotropic shear modulus": 152, "isotropic Young's modulus": 377, "isotropic Poisson's ratio": 0.235, "elastic constant C₁₁": 441, "elastic constant C₁₂": 149, "elastic constant C₁₃": 146, "elastic constant C₃₃": 377, "elastic constant C₄₄": 175, "elastic constant C₆₆": 146}}, {"method": "optB86b-vdW", "program": "VASP 6.6.1", "structure_from": "optB86b-vdW", "calculation": "small strains", "values": {"bulk modulus": 243, "isotropic shear modulus": 155, "isotropic Young's modulus": 383, "isotropic Poisson's ratio": 0.237, "elastic constant C₁₁": 452, "elastic constant C₁₂": 153, "elastic constant C₁₃": 151, "elastic constant C₃₃": 382, "elastic constant C₄₄": 178, "elastic constant C₆₆": 149}}, {"method": "optB88-vdW", "program": "VASP 6.6.1", "structure_from": "optB88-vdW", "calculation": "small strains", "values": {"bulk modulus": 236, "isotropic shear modulus": 149, "isotropic Young's modulus": 370, "isotropic Poisson's ratio": 0.239, "elastic constant C₁₁": 438, "elastic constant C₁₂": 148, "elastic constant C₁₃": 147, "elastic constant C₃₃": 370, "elastic constant C₄₄": 170, "elastic constant C₆₆": 145}}, {"method": "PBE+D3", "program": "our DFT code", "structure_from": "PBE+D3", "calculation": "small strains", "values": {"bulk modulus": 250, "isotropic shear modulus": 161, "isotropic Young's modulus": 397, "isotropic Poisson's ratio": 0.235, "elastic constant C₁₁": 461, "elastic constant C₁₂": 159, "elastic constant C₁₃": 155, "elastic constant C₃₃": 394, "elastic constant C₄₄": 190, "elastic constant C₆₆": 151}, "vCPU_hours": 1.0, "longest_run": "Our DFT code, PBE+D3 relaxation in a fixed cell for the elastic constants (16 atoms, 1,452 k-points, 6 steps): 2.0 min on 16 vCPUs (Intel Xeon)"}, {"method": "rev-vdW-DF2", "program": "VASP 6.6.1", "structure_from": "rev-vdW-DF2", "calculation": "small strains", "values": {"bulk modulus": 242, "isotropic shear modulus": 154, "isotropic Young's modulus": 382, "isotropic Poisson's ratio": 0.237, "elastic constant C₁₁": 450, "elastic constant C₁₂": 152, "elastic constant C₁₃": 150, "elastic constant C₃₃": 379, "elastic constant C₄₄": 177, "elastic constant C₆₆": 149}}, {"method": "revPBE+D3", "program": "our DFT code", "structure_from": "revPBE+D3", "calculation": "small strains", "values": {"bulk modulus": 256, "isotropic shear modulus": 166, "isotropic Young's modulus": 410, "isotropic Poisson's ratio": 0.232, "elastic constant C₁₁": 470, "elastic constant C₁₂": 162, "elastic constant C₁₃": 159, "elastic constant C₃₃": 405, "elastic constant C₄₄": 200, "elastic constant C₆₆": 154}, "vCPU_hours": 0.93, "longest_run": "Our DFT code, revPBE+D3 relaxation in a fixed cell for the elastic constants (16 atoms, 1,452 k-points, 6 steps): 98 s on 16 vCPUs (AMD EPYC)"}, {"method": "rVV10", "program": "VASP 6.6.1", "structure_from": "rVV10", "calculation": "small strains", "values": {"bulk modulus": 231, "isotropic shear modulus": 146, "isotropic Young's modulus": 362, "isotropic Poisson's ratio": 0.239, "elastic constant C₁₁": 423, "elastic constant C₁₂": 146, "elastic constant C₁₃": 145, "elastic constant C₃₃": 365, "elastic constant C₄₄": 171, "elastic constant C₆₆": 138}}, {"method": "vdW-DF-cx", "program": "VASP 6.6.1", "structure_from": "vdW-DF-cx", "calculation": "small strains", "values": {"bulk modulus": 247, "isotropic shear modulus": 158, "isotropic Young's modulus": 391, "isotropic Poisson's ratio": 0.237, "elastic constant C₁₁": 460, "elastic constant C₁₂": 156, "elastic constant C₁₃": 153, "elastic constant C₃₃": 388, "elastic constant C₄₄": 181, "elastic constant C₆₆": 152}}, {"method": "vdW-DF2", "program": "VASP 6.6.1", "structure_from": "vdW-DF2", "calculation": "small strains", "values": {"bulk modulus": 210, "isotropic shear modulus": 132, "isotropic Young's modulus": 327, "isotropic Poisson's ratio": 0.241, "elastic constant C₁₁": 385, "elastic constant C₁₂": 132, "elastic constant C₁₃": 133, "elastic constant C₃₃": 332, "elastic constant C₄₄": 151, "elastic constant C₆₆": 127}}, {"method": "vdW-DF3-opt2", "program": "VASP 6.6.1", "structure_from": "vdW-DF3-opt2", "calculation": "small strains", "values": {"bulk modulus": 243, "isotropic shear modulus": 155, "isotropic Young's modulus": 384, "isotropic Poisson's ratio": 0.237, "elastic constant C₁₁": 452, "elastic constant C₁₂": 153, "elastic constant C₁₃": 151, "elastic constant C₃₃": 382, "elastic constant C₄₄": 178, "elastic constant C₆₆": 150}}], "meta-GGAs": [{"method": "LAK", "program": "VASP 6.6.1", "structure_from": "LAK", "calculation": "small strains", "values": {"bulk modulus": 246, "isotropic shear modulus": 160, "isotropic Young's modulus": 394, "isotropic Poisson's ratio": 0.233, "elastic constant C₁₁": 459, "elastic constant C₁₂": 157, "elastic constant C₁₃": 148, "elastic constant C₃₃": 394, "elastic constant C₄₄": 184, "elastic constant C₆₆": 151}}, {"method": "MS2", "program": "VASP 6.6.1", "structure_from": "MS2", "calculation": "small strains", "values": {"bulk modulus": 251, "isotropic shear modulus": 162, "isotropic Young's modulus": 400, "isotropic Poisson's ratio": 0.234, "elastic constant C₁₁": 468, "elastic constant C₁₂": 158, "elastic constant C₁₃": 155, "elastic constant C₃₃": 396, "elastic constant C₄₄": 188, "elastic constant C₆₆": 155}}, {"method": "OFR2", "program": "VASP 6.6.1", "structure_from": "OFR2", "calculation": "small strains", "values": {"bulk modulus": 247, "isotropic shear modulus": 156, "isotropic Young's modulus": 386, "isotropic Poisson's ratio": 0.24, "elastic constant C₁₁": 453, "elastic constant C₁₂": 154, "elastic constant C₁₃": 156, "elastic constant C₃₃": 392, "elastic constant C₄₄": 180, "elastic constant C₆₆": 149}}, {"method": "revTPSS", "program": "VASP 6.6.1", "structure_from": "revTPSS", "calculation": "small strains", "values": {"bulk modulus": 249, "isotropic shear modulus": 161, "isotropic Young's modulus": 398, "isotropic Poisson's ratio": 0.234, "elastic constant C₁₁": 465, "elastic constant C₁₂": 156, "elastic constant C₁₃": 154, "elastic constant C₃₃": 393, "elastic constant C₄₄": 187, "elastic constant C₆₆": 154}}, {"method": "r²SCAN", "program": "our DFT code", "structure_from": "r²SCAN", "calculation": "small strains", "values": {"bulk modulus": 248, "isotropic shear modulus": 159, "isotropic Young's modulus": 393, "isotropic Poisson's ratio": 0.236, "elastic constant C₁₁": 462, "elastic constant C₁₂": 159, "elastic constant C₁₃": 152, "elastic constant C₃₃": 393, "elastic constant C₄₄": 183, "elastic constant C₆₆": 151}, "vCPU_hours": 1.3, "longest_run": "Our DFT code, r²SCAN relaxation in a fixed cell for the elastic constants (16 atoms, 1,452 k-points, 6 steps): 1.9 min on 16 vCPUs (AMD EPYC)"}, {"method": "r²SCAN", "program": "VASP 6.6.1", "structure_from": "r²SCAN", "calculation": "small strains", "values": {"bulk modulus": 250, "isotropic shear modulus": 160, "isotropic Young's modulus": 396, "isotropic Poisson's ratio": 0.235, "elastic constant C₁₁": 466, "elastic constant C₁₂": 157, "elastic constant C₁₃": 153, "elastic constant C₃₃": 396, "elastic constant C₄₄": 183, "elastic constant C₆₆": 154}}, {"method": "r²SCAN+D3", "program": "our DFT code", "structure_from": "r²SCAN+D3", "calculation": "small strains", "values": {"bulk modulus": 255, "isotropic shear modulus": 164, "isotropic Young's modulus": 404, "isotropic Poisson's ratio": 0.236, "elastic constant C₁₁": 471, "elastic constant C₁₂": 163, "elastic constant C₁₃": 157, "elastic constant C₃₃": 403, "elastic constant C₄₄": 191, "elastic constant C₆₆": 154}, "vCPU_hours": 1.5, "longest_run": "Our DFT code, r²SCAN+D3 relaxation in a fixed cell for the elastic constants (16 atoms, 1,452 k-points, 6 steps): 2.3 min on 16 vCPUs (Intel Xeon)"}, {"method": "r²SCAN+D4", "program": "our DFT code", "structure_from": "r²SCAN+D4", "calculation": "small strains", "values": {"bulk modulus": 251, "isotropic shear modulus": 161, "isotropic Young's modulus": 398, "isotropic Poisson's ratio": 0.236, "elastic constant C₁₁": 466, "elastic constant C₁₂": 161, "elastic constant C₁₃": 154, "elastic constant C₃₃": 398, "elastic constant C₄₄": 186, "elastic constant C₆₆": 152}, "vCPU_hours": 2.4, "longest_run": "Our DFT code, r²SCAN+D4 relaxation in a fixed cell for the elastic constants (16 atoms, 1,452 k-points, 6 steps): 4.6 min on 16 vCPUs (Intel Xeon)"}, {"method": "r²SCAN+rVV10", "program": "our DFT code", "structure_from": "r²SCAN+rVV10", "calculation": "small strains", "values": {"bulk modulus": 252, "isotropic shear modulus": 161, "isotropic Young's modulus": 399, "isotropic Poisson's ratio": 0.236, "elastic constant C₁₁": 468, "elastic constant C₁₂": 162, "elastic constant C₁₃": 155, "elastic constant C₃₃": 399, "elastic constant C₄₄": 187, "elastic constant C₆₆": 153}, "vCPU_hours": 1.7, "longest_run": "Our DFT code, r²SCAN+rVV10 relaxation in a fixed cell for the elastic constants (16 atoms, 1,452 k-points, 6 steps): 2.4 min on 16 vCPUs (AMD EPYC)"}, {"method": "r²SCAN, Reuss's bound at 300 K", "program": "Our DFT code; the learned potential PET-OMAD; the learned potential PET-MAD; the learned potential PET-OMat", "structure_from": "r²SCAN", "calculation": "quasi-harmonic phonons", "notes": ["Learned potentials only chose its wavevectors and screened its stability."], "values": {"bulk modulus": 240}, "details": {"bulk modulus": "and 246.7 at 0 K without vibrations"}, "vCPU_hours": 25, "longest_run": "Our DFT code, r²SCAN single point (64 atoms, 121 k-points): 7.7 min on 16 vCPUs (Intel Xeon)"}, {"method": "SCAN", "program": "VASP 6.6.1", "structure_from": "SCAN", "calculation": "small strains", "values": {"bulk modulus": 251, "isotropic shear modulus": 158, "isotropic Young's modulus": 392, "isotropic Poisson's ratio": 0.24, "elastic constant C₁₁": 467, "elastic constant C₁₂": 162, "elastic constant C₁₃": 156, "elastic constant C₃₃": 386, "elastic constant C₄₄": 181, "elastic constant C₆₆": 152}}], "hybrid functionals": [{"method": "B3LYP", "program": "our DFT code", "structure_from": "B3LYP", "calculation": "small strains in a hybrid", "notes": ["Our DFT code strained the relaxed crystal in B3LYP. Its stresses are corrected for a coarse k-mesh by runs of r²SCAN."], "caution": "Some of these results are doubtful; see the notes after them.", "values": {"bulk modulus": 237, "isotropic shear modulus": 147, "isotropic Young's modulus": 365, "isotropic Poisson's ratio": 0.243, "elastic constant C₁₁": 436, "elastic constant C₁₂": 157, "elastic constant C₁₃": 149, "elastic constant C₃₃": 361, "elastic constant C₄₄": 172, "elastic constant C₆₆": 139}, "vCPU_hours": 8.0, "longest_run": "Our DFT code, B3LYP single point for the elastic constants (16 atoms, 162 k-points): 4.5 min on 16 vCPUs (AMD EPYC)", "notes_on_the_results": {"notes": ["With 162 k-points on the coarse mesh in place of 64, the bulk and shear moduli are 237 and 145 GPa, and single strains' stiffnesses move by up to 5%."]}}, {"method": "HSE06", "program": "our DFT code", "structure_from": "HSE06", "calculation": "small strains in HSE06", "notes": ["Our DFT code strained the relaxed crystal in HSE06. Its stresses are corrected for a coarse k-mesh by runs of r²SCAN."], "values": {"bulk modulus": 254, "isotropic shear modulus": 167, "isotropic Young's modulus": 410, "isotropic Poisson's ratio": 0.231, "elastic constant C₁₁": 483, "elastic constant C₁₂": 161, "elastic constant C₁₃": 153, "elastic constant C₃₃": 401, "elastic constant C₄₄": 189, "elastic constant C₆₆": 161}, "vCPU_hours": 6.7, "longest_run": "Our DFT code, HSE06 relaxation in a fixed cell for the elastic constants (16 atoms, 64 k-points, 4 steps): 3.9 min on 16 vCPUs (AMD EPYC)", "notes_on_the_results": {"notes": ["With 162 k-points on the coarse mesh in place of 64, the bulk and shear moduli are 255 and 166 GPa, and single strains' stiffnesses move by up to 2%."]}}, {"method": "HSE06+D3", "program": "our DFT code", "structure_from": "HSE06+D3", "calculation": "small strains in HSE06", "notes": ["Our DFT code strained the relaxed crystal in HSE06+D3. Its stresses are corrected for a coarse k-mesh by runs of r²SCAN+rVV10."], "values": {"bulk modulus": 273, "isotropic shear modulus": 180, "isotropic Young's modulus": 443, "isotropic Poisson's ratio": 0.23, "elastic constant C₁₁": 508, "elastic constant C₁₂": 176, "elastic constant C₁₃": 167, "elastic constant C₃₃": 430, "elastic constant C₄₄": 217, "elastic constant C₆₆": 166}, "vCPU_hours": 4.6, "longest_run": "Our DFT code, r²SCAN+rVV10 relaxation in a fixed cell for the elastic constants (16 atoms, 1,083 k-points, 5 steps): 2.9 min on 16 vCPUs (Intel Xeon)", "notes_on_the_results": {"notes": ["With 64 k-points on the coarse mesh in place of 49, the bulk and shear moduli are 273 and 180 GPa, and single strains' stiffnesses move by up to 2%."]}}, {"method": "HSEsol", "program": "our DFT code", "structure_from": "HSEsol", "calculation": "small strains in a hybrid", "notes": ["Our DFT code strained the relaxed crystal in HSEsol. Its stresses are corrected for a coarse k-mesh by runs of r²SCAN."], "caution": "Some of these results are doubtful; see the notes after them.", "values": {"bulk modulus": 263, "isotropic shear modulus": 172, "isotropic Young's modulus": 423, "isotropic Poisson's ratio": 0.232, "elastic constant C₁₁": 496, "elastic constant C₁₂": 169, "elastic constant C₁₃": 159, "elastic constant C₃₃": 410, "elastic constant C₄₄": 199, "elastic constant C₆₆": 163}, "vCPU_hours": 7.2, "longest_run": "Our DFT code, HSEsol relaxation in a fixed cell for the elastic constants (16 atoms, 49 k-points, 6 steps): 7.0 min on 16 vCPUs (Intel Xeon)", "notes_on_the_results": {"notes": ["With 64 k-points on the coarse mesh in place of 49, the bulk and shear moduli are 263 and 171 GPa, and single strains' stiffnesses move by up to 2%."]}}, {"method": "PBE0", "program": "our DFT code", "structure_from": "PBE0", "calculation": "small strains in a hybrid", "notes": ["Our DFT code strained the relaxed crystal in PBE0. Its stresses are corrected for a coarse k-mesh by runs of r²SCAN."], "caution": "Some of these results are doubtful; see the notes after them.", "values": {"bulk modulus": 257, "isotropic shear modulus": 160, "isotropic Young's modulus": 398, "isotropic Poisson's ratio": 0.241, "elastic constant C₁₁": 471, "elastic constant C₁₂": 172, "elastic constant C₁₃": 162, "elastic constant C₃₃": 386, "elastic constant C₄₄": 194, "elastic constant C₆₆": 149}, "vCPU_hours": 10, "longest_run": "Our DFT code, PBE0 relaxation in a fixed cell for the elastic constants (16 atoms, 64 k-points, 6 steps): 7.2 min on 16 vCPUs (Intel Xeon)", "notes_on_the_results": {"notes": ["With 162 k-points on the coarse mesh in place of 64, the bulk and shear moduli are 257 and 158 GPa, and single strains' stiffnesses move by up to 5%."]}}, {"method": "r²SCAN0", "program": "our DFT code", "structure_from": "r²SCAN0", "calculation": "small strains in a hybrid", "notes": ["Our DFT code strained the relaxed crystal in r²SCAN0. Its stresses are corrected for a coarse k-mesh by runs of r²SCAN."], "caution": "Some of these results are doubtful; see the notes after them.", "values": {"bulk modulus": 263, "isotropic shear modulus": 163, "isotropic Young's modulus": 406, "isotropic Poisson's ratio": 0.243, "elastic constant C₁₁": 480, "elastic constant C₁₂": 177, "elastic constant C₁₃": 168, "elastic constant C₃₃": 393, "elastic constant C₄₄": 198, "elastic constant C₆₆": 152}, "vCPU_hours": 12, "longest_run": "Our DFT code, r²SCAN0 relaxation in a fixed cell for the elastic constants (16 atoms, 64 k-points, 5 steps): 13 min on 16 vCPUs (Intel Xeon)", "notes_on_the_results": {"notes": ["With 162 k-points on the coarse mesh in place of 64, the bulk and shear moduli are 263 and 160 GPa, and single strains' stiffnesses move by up to 4%."]}}, {"method": "r²SCANh", "program": "our DFT code", "structure_from": "r²SCANh", "calculation": "small strains in a hybrid", "notes": ["Our DFT code strained the relaxed crystal in r²SCANh. Its stresses are corrected for a coarse k-mesh by runs of r²SCAN."], "caution": "Some of these results are doubtful; see the notes after them.", "values": {"bulk modulus": 255, "isotropic shear modulus": 162, "isotropic Young's modulus": 401, "isotropic Poisson's ratio": 0.237, "elastic constant C₁₁": 472, "elastic constant C₁₂": 165, "elastic constant C₁₃": 158, "elastic constant C₃₃": 398, "elastic constant C₄₄": 189, "elastic constant C₆₆": 154}, "vCPU_hours": 8.7, "longest_run": "Our DFT code, r²SCANh relaxation in a fixed cell for the elastic constants (16 atoms, 64 k-points, 5 steps): 6.0 min on 16 vCPUs (Intel Xeon)", "notes_on_the_results": {"notes": ["With 162 k-points on the coarse mesh in place of 64, the bulk and shear moduli are 255 and 161 GPa, and single strains' stiffnesses move by up to 2%."]}}], "the RPA": [{"method": "RPA", "program": "VASP 6.6.1; our DFT code", "structure_from": "r²SCAN", "calculation": "the RPA on the bulk modulus", "uncertainty_of_the_calculation": {"bulk modulus": 17}, "values": {"bulk modulus": 246}}]}, "without_a_value": [{"methods": ["AFQMC on the volume, on r²SCAN in our DFT code"], "why": "Our set-up doesn't run it: AFQMC isn't set up for Ta, for want of an atomic dataset with which its Hartree–Fock and RPA parts are known to be sound."}, {"methods": ["quasi-harmonic phonons in a learned potential (potential: PET-MAD), on r²SCAN in our DFT code"], "why": "It ran, and gave no value of this that we count. Its report says: The bulk modulus, 182.9 GPa in the static crystal, changes far more steeply with that than a crystal's usually does. So the 130.3 GPa that it comes to when warm isn't counted as a result, and the coefficients, which are divided by it, are less sure."}], "notes_on_the_results": {"notes_on_several_methods": [{"methods": ["B3LYP", "HSEsol", "PBE0", "r²SCAN0", "r²SCANh"], "note": "r²SCAN has next to no gap there, so that correction is rough."}]}}